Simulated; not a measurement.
{"formula": "NaPrTe2", "space_group": "Fd-3m", "property": "surface energy and band edges", "of": {"face": "(1 0 0)", "termination": "NaPrTe2, with NaPrTe2 at 3.22 Å beneath it as cut"}, "method": {"name": "r²SCAN+rVV10 on a slab, with HSE06 for the band edges that are marked so", "program": "our DFT code", "known_error": "In our tests on ten faces, ionisation energies were on average 0.4 eV off in HSE06 and 0.8 in r²SCAN, and up to 1.1 and 1.7 too low (MgO), and seven faces' affinities 0.3 and 0.4 eV off on average, and up to 0.9 and 1.2; the surface energy is untested."}, "notes": ["The cut breaks 4.8 Na–Te (3.24 Å) and 4.8 Pr–Te (3.20 Å) bonds per nm², for the two new faces together.", "The band edges leave out the 4f levels of Pr, which may really lie in the gap and set the ionisation energy or the affinity.", "The slab is bare and stoichiometric. A learned potential (PET-OMat) chose its cut and starting positions, from which r²SCAN+rVV10 relaxed it, with its middle held. A reconstruction may have been missed.", "The remaining notes are on the crystal's structure and ground state.", "Pr is calculated as trivalent, with its 4f electrons held in the core, so their moment and levels are left out. Its PAW file is pslibrary's, regenerated with an added f projector that was set by agreement with VASP.", "The gap in r²SCAN+rVV10 is typically 20 to 30% too narrow, by our tests.", "With spin–orbit coupling a gap in r²SCAN+rVV10 is usually too narrow, so it needn't be nearer the real one than the gap without.", "The ground state's values with spin–orbit coupling are our DFT code's without it, plus the changes that VASP finds in r²SCAN, since our DFT code can't add it with our PAW files that hold 4f electrons in the core."], "caution": "The crystal's structure or ground state is in some doubt; see the notes after the results.", "values": {"surface_energy_J_per_m2": 0.44, "ionisation_energy_eV": 5.0, "electron_affinity_eV": 3.72, "ionisation_energy_hse06_eV": 5.17, "electron_affinity_hse06_eV": 3.54, "gap_at_face_eV": 1.29, "tensile_surface_stress_averaged_over_directions_N_per_m": 0.4, "outer_atoms_move_out_from_slab_middle_A": {"Te": {"least": 0.02, "greatest": 0.13}, "Pr": -0.2, "Na": -0.03}}, "structure": {"origin_choice": 2, "cell": {"a": 12.869}, "sites": [["Na", "16c", 0, 0, 0], ["Pr", "16d", 0.5, 0.5, 0.5], ["Te", "32e", 0.2516, 0.2516, 0.2516]], "relaxed_in": "r²SCAN+rVV10", "starting_structure": "a measured one from the Crystallography Open Database", "slab": {"atoms": 48, "thickness_A": 19.3, "surface_cell": {"a": 9.1, "b": 9.1, "gamma": 90.0}}}, "ground_state": {"method": "r²SCAN+rVV10", "program": "our DFT code", "energy_above_hull_meV_per_atom": 0, "magnetic_order_without_4f_moments": "none"}, "notes_on_the_results": {"notes": ["The values leave out spin–orbit coupling, which takes the crystal's gap from 1.29 to 1.00 eV, and can move both band edges.", "The remaining notes are on the crystal's structure and ground state.", "The ground state's band edges weren't searched for again with spin–orbit coupling, so its gap with that may be too wide."]}, "run_times": {"this_property": ["The learned potential PET-OMat, first guess at the structure, which DFT may not use (16 atoms): 7 s on 4 vCPUs (Intel Xeon).", "The learned potential PET-OMat, screening and relaxations of candidate slabs, 4 runs (at most 128 atoms): from 56 s to 3.9 min (both of those: 1 face) on 16 vCPUs (AMD EPYC), summing to 8.2 min.", "Our DFT code, r²SCAN+rVV10 relaxation in a fixed cell, 8 runs (cell with vacuum): from 20 s (32 atoms, 4 k-points, 4 steps) to 3.9 min (96 atoms, 4 k-points, 5 steps) on 16 vCPUs, summing to 15 min.", "Our DFT code, r²SCAN+rVV10 single point, 23 runs: from 8 s (32 atoms, 9 k-points, cell with vacuum) to 12 min (96 atoms, 18 k-points, cell with vacuum) on 16 vCPUs, summing to 61 min.", "Our DFT code, r²SCAN+rVV10 single point, 4 runs: from 21 s (16 atoms, 36 k-points) to 33 s (16 atoms, 42 k-points) on 4 vCPUs (AMD EPYC), summing to 1.8 min.", "Our DFT code, r²SCAN+rVV10 single point with band energies, 4 runs (cell with vacuum): from 32 s (48 atoms, 9 k-points, bands at 8 k-points) to 6.3 min (96 atoms, 8 k-points, bands at 9 k-points) on 16 vCPUs (AMD EPYC), summing to 14 min.", "Our DFT code, r²SCAN+rVV10 single point with band energies, 2 runs (16 atoms, bands at 1 k-point): 11 s (16 k-points) and 12 s (3×3×3 k-mesh) on 4 vCPUs (AMD EPYC).", "Our DFT code, HSE06 single point, 2 runs: 49 s (16 atoms, 3×3×3 k-mesh) and 13 min (32 atoms, 4 k-points, cell with vacuum) on 16 vCPUs (AMD EPYC).", "Our DFT code, HSE06 single point, 3 runs (64 atoms, cell with vacuum): from 7.5 min (1 k-point) to 56 min (2 k-points) on 32 vCPUs, summing to 72 min.", "Together these used 68 vCPU-hours.", "These runs were for 7 cuts of its faces together."]}}